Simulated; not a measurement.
{"formula": "Ba2RhAs", "space_group": "Amm2", "property": "relaxed structure and formation energy", "method": {"name": "r²SCAN+rVV10", "program": "dft"}, "notes": ["A learned potential took the relaxation's first steps, and DFT finished it. No distortion of lower symmetry was looked for, except any that an order of spins or orbitals brings, so the crystal may be unstable against one.", "The hull is built from a list of measured and predicted phases of these elements, in the same method. Most of those were relaxed by a learned potential and then loosely by DFT, which in a few left the potential's cell as it was.", "In our tests the cohesive energies of 22 transition metals missed by 0.4 eV per atom on average, and a compound carries its elements' errors in proportion.", "The states at the Fermi level are averaged over about 0.1 eV.", "A label such as Ba1 counts that element's sites, in the structure's order.", "The formation energy is relative to bcc Ba, fcc Rh and grey As.", "Our list of phases has no other structure of this formula, so none was compared."], "values": {"formation_energy_eV_per_atom": -0.835, "energy_above_hull_meV_per_atom": 73, "cohesive_energy_eV_per_atom": 4.17, "band_gap_eV": 0.0, "states_at_fermi_level_per_eV_per_atom": 0.17, "unenhanced_sommerfeld_coefficient_mJ_per_K2_per_mol_of_atoms": 0.39, "density_g_per_cm3": 6.3, "volume_Å3_per_atom": 29.8, "magnetic_order": "none", "dimensions_of_bonding": 3, "is_polar": true, "nearest_neighbours_Å": {"Rh–As": 2.51, "Ba–Rh": 3.1, "Ba–As": 3.15}, "neighbours": {"Ba1": "3 Rh (2 at 3.10 and 1 at 3.34 Å), 4 As at 3.51 Å and 6 Ba (2 at 3.88 and 4 at 4.01 Å)", "Ba2": "3 As (2 at 3.15 and 1 at 3.26 Å), 4 Rh at 3.54 Å and 6 Ba (2 at 3.88 and 4 at 4.01 Å)", "Rh": "2 As at 2.51 Å (137° apart) and 3 Ba (2 at 3.10 and 1 at 3.34 Å)", "As": "2 Rh at 2.51 Å (137° apart) and 7 Ba (2 at 3.15, 1 at 3.26 and 4 at 3.51 Å)"}, "lowest_mixture_of_other_formulas": [{"formula": "Ba20As13", "space_group": "Fdd2", "share_of_atoms": 0.635, "formation_energy_eV_per_atom": -1.345, "structure_is_from": "the Materials Project"}, {"formula": "BaRh2", "space_group": "Fd-3m", "share_of_atoms": 0.346, "formation_energy_eV_per_atom": -0.158, "structure_is_from": "the Materials Project"}, {"formula": "Rh", "share_of_atoms": 0.019}], "energy_above_that_mixture_meV_per_atom": 73}, "structure": {"cell": {"a": 4.678, "b": 4.799, "c": 10.62}, "sites": [["Ba", "2a", 0, 0, 0], ["Ba", "2b", 0.5, 0, 0.292], ["Rh", "2a", 0, 0, 0.6852], ["As", "2b", 0.5, 0, 0.5994]], "relaxed_in": "r²SCAN+rVV10", "before_relaxation": {"source": "a calculated one from the Alexandria database", "space_group": "Amm2", "cell": {"a": 4.683, "b": 4.877, "c": 10.942}, "sites": [["Ba", "2a", 0, 0, 0], ["Ba", "2b", 0.5, 0, 0.29], ["Rh", "2a", 0, 0, 0.6864], ["As", "2b", 0.5, 0, 0.598]]}}, "notes_on_the_results": {"notes": ["Through its 4 As, Ba1 shares edges with 6 Ba, and corners with 12 Ba (Ba–As–Ba 73 to 145°). Through its 3 As, Ba2 shares edges with 2 Ba, and corners with 14 Ba (Ba–As–Ba 73 to 136°). That count leaves out Rh.", "No lower state came from starting with parallel or opposed spins.", "It has no gap, as the valence and conduction bands overlap, by at least 0.48 eV."], "on_the_method": {"known_error": "On compounds with a large volume per atom in our tests, it missed measured formation enthalpies by 0.06 eV per atom and volumes by 1.7% on average. Its competing phases and elements may have used any of our builds. Put on one zero, their energies agreed within 0.13 meV per atom in nine of ten, but about one magnetic run in fifty ended in another state."}}, "run_times": {"relaxation_and_ground_state": ["The learned potential PET-MAD, first guess at the structure, which DFT may not use (4 atoms): 11 s on 4 vCPUs (AMD EPYC).", "r²SCAN+rVV10 single point, 6 runs: from 9 s (4 atoms, 256 k-points, light settings) to 26 s (8 atoms, 128 k-points, spin-polarised, light settings) on 4 vCPUs (AMD EPYC), summing to 1.8 min.", "r²SCAN+rVV10 single point, 2 runs (8 atoms, 128 k-points, spin-polarised, light settings): 8 to 9 s each on 16 vCPUs (AMD EPYC).", "r²SCAN+rVV10 relaxation (4 atoms, 336 k-points, 7 steps): 38 s on 4 vCPUs (AMD EPYC).", "r²SCAN+rVV10 relaxation (4 atoms, 1,792 k-points, 4 steps): 21 s on 16 vCPUs (AMD EPYC).", "r²SCAN+rVV10 single point with band energies, 2 runs (4 atoms, 420 k-points): 7 s (bands at 304 k-points) and 17 s (bands at 947 k-points) on 16 vCPUs (AMD EPYC).", "r²SCAN+rVV10 single point with band energies, 2 runs (4 atoms, 420 k-points): 11 s (bands at 24 k-points) and 18 s (bands at 17 k-points) on 4 vCPUs (AMD EPYC).", "Together these used 29 vCPU-minutes."]}}